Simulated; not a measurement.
{"property": "hyperfine couplings of a paramagnetic defect, as ESR and ENDOR would see them", "host": "crystalline InGaZnO₄, with Ga and Zn ordered in rows", "formula": "InGaZnO4", "defect": "Hf on a site of In next to an interstitial O", "symbol": "Hf_In–O_i", "charge": 2, "spin_S": "1/2", "lies_on": "site 1 of In's 2 kinds (6 O at a mean 2.19 Å in the crystal)", "method": "Every coupling is calculated by DFT, and not measured, in the plane-wave PAW program VASP 6.6.1 (a patched build), with the tensors as in Szász, Hornos, Marsman and Gali (Phys. Rev. B 88, 075202). Each is under its method's name: the screened hybrid HSE06; DD-PBE0, an unscreened hybrid with a share of 1/ε∞ = 0.247 of exact exchange (with ε∞ from r²SCAN in our DFT code); the meta-GGA r²SCAN; or the GGA PBEsol. With less exact exchange a trapped carrier tends to spread further. The cell has 168 sites, on r²SCAN's lattice from our DFT code, with the Γ point alone, a cutoff of 405 eV and the PAW files Ga_d_GW, Hf_sv, In_d, O and Zn_GW. The starting structure and the spin came from an earlier search over sites, shapes and spins, in r²SCAN and HSE06 in our DFT code. HSE06 relaxed it at that spin, aiming at forces under 0.05 eV/Å. Each method was then made self-consistent at that one structure and spin, from HSE06's orbitals. The contact term includes VASP's perturbative term for the core's polarisation at O, which VASP finds with a GGA's potential in every method. It leaves out the frozen core's polarisation at Ga, Hf and In. No quadrupole coupling is given for Hf, as the field gradient there depends too much on the PAW file or on spin–orbit coupling. The calculation is scalar-relativistic, with no spin–orbit coupling, and so has no g shift and no orbital term. It has no vibrations either. Nuclear spins, moments and abundances are from EasySpin's table, after Stone (IAEA INDC(NDS)-0658 and 0650).", "lab_check": "For nuclei other than transition-metal guests' own, the method passed its check against 73 measured couplings of 45 centres: HSE06's median error in a coupling's size was 7%, with 65 within 30%. DD-PBE0's was 7%, r²SCAN's 10% and PBEsol's 19%. HSE06's median error in 16 measured quadrupole couplings' sizes was 8%, and 58 of 71 centres had the point group of their source's model. Signs weren't checked, and many of the measured values were read from abstracts or from others' tables. Another 8 measured centres have no finished calculation.", "known_error": "In tests in HSE06 on a few centres, the largest coupling of the atom with the most spin changed by up to 7% in a cell twice as large (5 centres, in SiC, AlN, Si₃N₄ and HfO₂), by up to 3% with a higher cutoff and finer grids (9 centres), and by under 1% when relaxed further (10). In the first two of those tests, weaker couplings changed by up to 11% and 6%. All of those were at the Γ point. For five more centres in smaller cells of InGaZnO₄, In₂O₃ and ZnO, three of them at a mean-value point, the higher cutoff and finer grids changed none by over 4%. In narrower gaps the spin reaches further, and the errors are larger: for Se⁺ in Si, in PBEsol, 512 sites on a mesh changed the nearest Si's coupling by about 20%, and a weaker one by over a factor of two. Each PAW file was tested on a few small radicals or free ions, against all-electron X2C in PySCF in the same functional, with the coupling's operator by our own code. Each isotope below has VASP's error in a for the worst test with s-like spin, and for the worst with pure p or d spin, whose a comes from polarisation alone, where there was such a test. Those errors are percentages of the all-electron HSE06 value, and a positive one lies on the side away from zero. With p or d spin, much of r²SCAN's and PBEsol's difference from HSE06 in a is this error in the core's treatment, so b and the atoms' spins compare the functionals more fairly. The field gradients weren't tested in that way. Quadrupole couplings of B, Zn, Ga, Ge and In may be somewhat off. Searching 61 defects again, with three times the random moves, found a lower state at 7 of their 183 stable charges (4%).", "definitions": "Couplings are for H = S·A·I, with the state's whole spin S, and include the sign of the isotope's magnetic moment. The isotropic part a is the contact term. The axial part b is half of the dipolar principal value of largest size, so an axial tensor has a + 2b along its axis and a − b across it. At g = 2, 28.0 MHz splits a line by 1 mT. Vzz is the electric field gradient's principal value of largest size, and η is |Vxx − Vyy|/|Vzz|. In the methods other than HSE06, b and Vzz are from the principal values whose axes lie nearest to HSE06's. An atom's spin is the net spin, in electrons, of all the space that is nearer to it than to any other atom, so a vacancy's is shared among its neighbours. The parts by angular momentum are those within its PAW sphere, which misses much of a diffuse orbital and can take in some of a neighbour's. Places are in Å from the defect's middle. They and the axes are in the Cartesian frame of the primitive cell below. A small v is a vacancy.", "structure_in_HSE06": {"in_words": "One Hf lies 0.53 Å from a 6-fold site of In, with 7 O at 2.04 to 2.30 Å. One O lies 0.74 Å from a 4-fold site of O, with 1 O at 1.32 Å, 1 Ga at 2.22 Å and 1 Hf at 2.30 Å. Those two atoms are 2.30 Å apart.", "atoms_as_element_x_y_z_spin": ["O -0.03 -0.02 -0.70 0.52", "Hf 1.18 0.68 1.13 -0.01", "O -1.15 -0.66 -0.44 0.38", "O 2.85 1.66 1.77 0.00", "O -0.68 1.46 1.61 0.00", "O 0.92 -1.31 1.60 0.00", "O 1.08 2.37 -0.22 0.02", "O 2.59 -0.24 -0.23 0.02", "Ga -0.59 -0.34 -2.82 0.00", "O 1.15 0.66 3.38 0.00", "O 1.03 0.59 -2.92 0.00", "In -2.47 0.60 0.89 0.01", "O -0.59 -2.19 -2.66 0.00", "O -2.19 0.60 -2.65 0.00", "In -0.71 -2.45 0.89 0.01"]}, "spin_on_all_atoms_by_element": {"HSE06": {"Ga": 0.0, "Hf": -0.01, "In": 0.01, "O": 1.0, "Zn": 0.0}, "DD-PBE0": {"Ga": 0.0, "Hf": -0.01, "In": 0.01, "O": 1.0, "Zn": 0.0}, "r²SCAN": {"Ga": 0.0, "Hf": -0.01, "In": 0.01, "O": 0.99, "Zn": 0.0}, "PBEsol": {"Ga": 0.0, "Hf": -0.01, "In": 0.02, "O": 0.98, "Zn": 0.01}}, "isotopes": {"¹⁷O": {"I": "5/2", "γ/2π_MHz/T": -5.774, "Q_barn": -0.0256, "natural_abundance_percent": 0.038, "tests_on_radicals": {"with s-like spin": {"all_electron_a_in_HSE06_MHz": -275, "VASP's_error_percent": {"HSE06": 3, "r²SCAN": 15, "PBEsol": 6}}, "with pure p spin": {"all_electron_a_in_HSE06_MHz": -58.8, "VASP's_error_percent": {"HSE06": 5, "r²SCAN": 69, "PBEsol": 19}}, "VASP's_error_in_b_in_HSE06_percent": 2}}, "¹⁷⁷Hf": {"I": "7/2", "γ/2π_MHz/T": 1.728, "Q_barn": 3.37, "natural_abundance_percent": 18.6, "tests_on_radicals": {"with pure d spin": "none", "with s-like spin": {"all_electron_a_in_HSE06_MHz": 511, "VASP's_error_percent": {"HSE06": 10, "r²SCAN": 10, "PBEsol": 12}}, "VASP's_error_in_b_in_HSE06_percent": -7}}, "¹¹⁵In": {"I": "9/2", "γ/2π_MHz/T": 9.386, "Q_barn": 0.77, "natural_abundance_percent": 95.71, "tests_on_radicals": {"with s-like spin": {"all_electron_a_in_HSE06_MHz": 3007, "VASP's_error_percent": {"HSE06": -3, "r²SCAN": 0, "PBEsol": 1}}, "with pure p spin": {"all_electron_a_in_HSE06_MHz": -489, "VASP's_error_percent": {"HSE06": -3, "r²SCAN": 2, "PBEsol": -2}}, "VASP's_error_in_b_in_HSE06_percent": 0}}, "⁶⁹Ga": {"I": "3/2", "γ/2π_MHz/T": 10.248, "Q_barn": 0.171, "natural_abundance_percent": 60.108, "tests_on_radicals": {"with s-like spin": {"all_electron_a_in_HSE06_MHz": 1783, "VASP's_error_percent": {"HSE06": -1, "r²SCAN": -3, "PBEsol": 0}}, "with pure p spin": {"all_electron_a_in_HSE06_MHz": -310, "VASP's_error_percent": {"HSE06": 22, "r²SCAN": 31, "PBEsol": 5}}, "VASP's_error_in_b_in_HSE06_percent": -2}}}, "about_the_shells": "No symmetry was imposed on the runs. The approximate point group has those of the crystal's operations that keep the nearby atoms within 0.07 Å (0.2 Å in a flexible network, if its bonds match), and the main spins and their couplings within 15%, in HSE06 or on a mesh if one was run. Spins and tensors are averaged over it, since the supercell and its k-point often have less symmetry than the defect. Where they split like nuclei by more than that, the group found is too low. A shell is the nuclei of one element that lie about as far from the defect's middle and whose principal values match within about 5% of the largest, by symmetry or by chance. Its values are their mean, and its place, neighbours and axis are those of one of them. Only the defect's own atoms, those with the most spin and the most strongly coupled are given, and none that lies nearly as close to the defect's image in the next cell. The values are for one frozen structure, whose spin can be gathered on fewer atoms than ESR finds. A real centre that hops or tunnels between like distortions shows their average, and one on another of the host's sites may differ.", "approximate_point_group": "Cs", "shells": [{"nucleus": "¹⁷O", "count": 1, "role": "the defect's own and the one with the most spin in HSE06", "place_Å": "-0.03 -0.02 -0.70", "neighbours": "1 O at 1.32 Å, 1 Ga at 2.22 Å and 1 Hf at 2.30 Å", "spin_on_each_atom": {"HSE06": 0.521, "DD-PBE0": 0.521, "r²SCAN": 0.472, "PBEsol": 0.425}, "spin_in_its_sphere_in_HSE06": {"s": 0.009, "p": 0.436}, "isotropic_a_MHz": {"HSE06": -44.5, "DD-PBE0": -43.7, "r²SCAN": -62.6, "PBEsol": -18.2}, "core's_part_of_a_in_HSE06_MHz": 76.1, "axial_b_MHz": {"HSE06": -91.3, "DD-PBE0": -91.4, "r²SCAN": -83.0, "PBEsol": -71.9}, "principal_values_in_HSE06_MHz": [-227, 48.4, 45.2], "axis_of_b_in_HSE06": "-0.50 0.87 0.00", "quadrupole_coupling_eQVzz/h_MHz": {"HSE06": 13.4, "DD-PBE0": 13.5, "r²SCAN": 12.7, "PBEsol": 11.3}, "η_in_HSE06": 0.94}, {"nucleus": "¹⁷O", "count": 1, "role": "the defect's own", "place_Å": "-1.15 -0.66 -0.44", "from_the_nearest_atom_with_the_most_spin_Å": 1.32, "neighbours": "1 O at 1.32 Å and 2 In at 2.26 to 2.27 Å", "spin_on_each_atom": {"HSE06": 0.385, "DD-PBE0": 0.385, "r²SCAN": 0.366, "PBEsol": 0.338}, "spin_in_its_sphere_in_HSE06": {"s": 0.006, "p": 0.322}, "isotropic_a_MHz": {"HSE06": -31.9, "DD-PBE0": -31.2, "r²SCAN": -50.6, "PBEsol": -14.5}, "core's_part_of_a_in_HSE06_MHz": 56.7, "axial_b_MHz": {"HSE06": -70.2, "DD-PBE0": -70.2, "r²SCAN": -66.8, "PBEsol": -59.1}, "principal_values_in_HSE06_MHz": [-172, 40.2, 36.5], "axis_of_b_in_HSE06": "-0.50 0.87 0.00", "quadrupole_coupling_eQVzz/h_MHz": {"HSE06": 15.4, "DD-PBE0": 15.4, "r²SCAN": 15.0, "PBEsol": 13.9}, "η_in_HSE06": 0.85}, {"nucleus": "¹⁷⁷Hf", "count": 1, "role": "the defect's own", "place_Å": "1.18 0.68 1.13", "from_the_nearest_atom_with_the_most_spin_Å": 2.3, "neighbours": "7 O at 2.04 to 2.30 Å", "spin_on_each_atom": {"HSE06": -0.005, "DD-PBE0": -0.005, "r²SCAN": -0.006, "PBEsol": -0.005}, "spin_in_its_sphere_in_HSE06": {"d": -0.005}, "isotropic_a_MHz": {"HSE06": -7.84, "DD-PBE0": -7.78, "r²SCAN": -8.07, "PBEsol": -6.28}, "axial_b_MHz": {"HSE06": -0.55, "DD-PBE0": -0.55, "r²SCAN": -0.64, "PBEsol": -0.6}, "principal_values_in_HSE06_MHz": [-8.94, -7.53, -7.05], "axis_of_b_in_HSE06": "0.55 0.32 0.78"}, {"nucleus": "¹¹⁵In", "count": 2, "place_Å": "-0.71 -2.45 0.89", "from_the_nearest_atom_with_the_most_spin_Å": 2.98, "neighbours": "6 O at 2.09 to 2.27 Å", "spin_on_each_atom": {"HSE06": 0.005, "DD-PBE0": 0.005, "r²SCAN": 0.005, "PBEsol": 0.008}, "spin_in_its_sphere_in_HSE06": {"s": -0.002, "p": 0.002, "d": 0.006}, "isotropic_a_MHz": {"HSE06": -42.5, "DD-PBE0": -41.1, "r²SCAN": -57.3, "PBEsol": -30.2}, "axial_b_MHz": {"HSE06": 6.87, "DD-PBE0": 6.92, "r²SCAN": 6.48, "PBEsol": 7.05}, "principal_values_in_HSE06_MHz": [-50.4, -48.3, -28.8], "axis_of_b_in_HSE06": "0.00 0.79 -0.61", "quadrupole_coupling_eQVzz/h_MHz": {"HSE06": 181, "DD-PBE0": 181, "r²SCAN": 172, "PBEsol": 172}, "η_in_HSE06": 0.65}, {"nucleus": "¹⁷O", "count": 2, "place_Å": "2.59 -0.24 -0.23", "from_the_nearest_atom_with_the_most_spin_Å": 2.67, "neighbours": "1 Zn at 2.03 Å, 1 Hf at 2.17 Å and 2 In at 2.17 to 2.19 Å", "spin_on_each_atom": {"HSE06": 0.016, "DD-PBE0": 0.015, "r²SCAN": 0.023, "PBEsol": 0.027}, "spin_in_its_sphere_in_HSE06": {"s": 0.001, "p": 0.014}, "isotropic_a_MHz": {"HSE06": -4.18, "DD-PBE0": -4.16, "r²SCAN": -5.39, "PBEsol": -3.4}, "core's_part_of_a_in_HSE06_MHz": 2.31, "axial_b_MHz": {"HSE06": -2.99, "DD-PBE0": -2.97, "r²SCAN": -4.11, "PBEsol": -4.45}, "principal_values_in_HSE06_MHz": [-10.2, -1.19, -1.19], "axis_of_b_in_HSE06": "0.96 -0.04 0.29", "quadrupole_coupling_eQVzz/h_MHz": {"HSE06": 0.52, "DD-PBE0": 0.53, "r²SCAN": 0.51, "PBEsol": 0.62}, "η_in_HSE06": 0.99}, {"nucleus": "¹⁷O", "count": 2, "place_Å": "-2.27 -3.25 -0.34", "from_the_nearest_atom_with_the_most_spin_Å": 3.95, "neighbours": "1 Zn at 2.00 Å and 3 In at 2.14 to 2.18 Å", "spin_on_each_atom": {"HSE06": 0.018, "DD-PBE0": 0.017, "r²SCAN": 0.026, "PBEsol": 0.031}, "spin_in_its_sphere_in_HSE06": {"s": 0.001, "p": 0.015}, "isotropic_a_MHz": {"HSE06": -3.13, "DD-PBE0": -3.11, "r²SCAN": -3.97, "PBEsol": -1.68}, "core's_part_of_a_in_HSE06_MHz": 2.62, "axial_b_MHz": {"HSE06": -3.24, "DD-PBE0": -3.21, "r²SCAN": -4.57, "PBEsol": -5.1}, "principal_values_in_HSE06_MHz": [-9.6, 0.16, 0.06], "axis_of_b_in_HSE06": "0.71 0.69 0.16", "quadrupole_coupling_eQVzz/h_MHz": {"HSE06": 0.94, "DD-PBE0": 0.94, "r²SCAN": 0.94, "PBEsol": 0.91}, "η_in_HSE06": 0.6}, {"nucleus": "¹¹⁵In", "count": 1, "place_Å": "-4.00 -2.31 0.60", "from_the_nearest_atom_with_the_most_spin_Å": 4.76, "neighbours": "6 O at 2.16 to 2.24 Å", "spin_on_each_atom": {"HSE06": 0.0, "DD-PBE0": 0.0, "r²SCAN": 0.0, "PBEsol": 0.0}, "isotropic_a_MHz": {"HSE06": -7.39, "DD-PBE0": -7.18, "r²SCAN": -11.9, "PBEsol": -12.9}, "axial_b_MHz": {"HSE06": 0.17, "DD-PBE0": 0.17, "r²SCAN": 0.14, "PBEsol": 0.11}, "principal_values_in_HSE06_MHz": [-7.62, -7.5, -7.04], "axis_of_b_in_HSE06": "0.86 0.50 -0.08", "quadrupole_coupling_eQVzz/h_MHz": {"HSE06": 186, "DD-PBE0": 186, "r²SCAN": 177, "PBEsol": 181}, "η_in_HSE06": 0.54}, {"nucleus": "⁶⁹Ga", "count": 1, "place_Å": "-0.59 -0.34 -2.82", "from_the_nearest_atom_with_the_most_spin_Å": 2.22, "neighbours": "5 O at 1.86 to 2.22 Å", "spin_on_each_atom": {"HSE06": -0.001, "DD-PBE0": -0.001, "r²SCAN": -0.001, "PBEsol": -0.001}, "spin_in_its_sphere_in_HSE06": {"p": -0.001}, "isotropic_a_MHz": {"HSE06": 1.11, "DD-PBE0": 1.23, "r²SCAN": 0.33, "PBEsol": -3.21}, "axial_b_MHz": {"HSE06": 0.48, "DD-PBE0": 0.49, "r²SCAN": 0.39, "PBEsol": 0.41}, "principal_values_in_HSE06_MHz": [2.08, 0.81, 0.44], "axis_of_b_in_HSE06": "0.02 0.01 1.00", "quadrupole_coupling_eQVzz/h_MHz": {"HSE06": 23.6, "DD-PBE0": 23.7, "r²SCAN": 22.2, "PBEsol": 20.2}, "η_in_HSE06": 0.06}], "agreement_between_methods": {"about": "Each is against HSE06. The overlap is 1 − Σ|s − s′|/Σ(|s| + |s′|) over all atoms, and is 1 where their spins are the same. The counts and the mean are over the shells above that have a principal value of 5 MHz or more in HSE06, and the mean is of the changes' sizes, in the principal value whose axis lies nearest to that of HSE06's largest. DD-PBE0 has nearly HSE06's share of exact exchange in this host, so their agreement is little test.", "DD-PBE0": {"overlap_of_the_atoms'_spins": 1.0, "shells_with_the_same_sign_of_a": "7 of 7", "same_strongest_shell": true, "mean_change_in_the_largest_principal_value_percent": 1}, "r²SCAN": {"overlap_of_the_atoms'_spins": 0.93, "shells_with_the_same_sign_of_a": "7 of 7", "same_strongest_shell": true, "mean_change_in_the_largest_principal_value_percent": 24}, "PBEsol": {"overlap_of_the_atoms'_spins": 0.86, "shells_with_the_same_sign_of_a": "7 of 7", "same_strongest_shell": true, "mean_change_in_the_largest_principal_value_percent": 29}}, "host_crystal": {"space_group": "P2/m", "primitive_cell_Å": ["6.6346 0.0248 0.0275", "-1.6479 2.8543 0.0000", "1.6985 0.9806 8.6074"], "supercell_matrix": [[-2, -3, 1], [0, 3, -1], [-1, -3, -1]], "nearest_image_Å": 13.2}, "run_times": ["a rough start in PBEsol or PBEsol+U, an HSE06 relaxation, and the couplings in HSE06 and then in the three other methods, in VASP (169 atoms): 13,512 s on 32 vCPUs (AMD EPYC)."]}